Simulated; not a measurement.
{"formula": "ScIn2", "space_group": "Pnma", "property": "orbital make-up of the electronic states", "method": {"name": "r²SCAN, with Löwdin's projections of the states", "program": "our DFT code", "known_error": "In our tests on 61 crystals, our DFT code and VASP agreed within 0.05 eV on a centre and 1 point on a share nine times in ten, but another choice of orbitals often changes a share by 10 to 60% of itself, and typically moves a centre by 0.1 eV, or by 0.3 for an early metal's d and 0.7 for a metal's p."}, "notes": ["Our DFT code projects the states on free atoms' orbitals, made orthogonal by Löwdin's method, and our own script averages over energy, so counts and shares are approximate.", "A shell's centre is the mean energy of the middle 80% of its filled states, over all its element's atoms, and its marks are the means around their 10% and 90% points. Its count includes its share of the bonds, so a formally empty shell has one too.", "Energies are from the Fermi level, and states are counted down to −17 eV. A shell may have gaps between its marks, so its centre is a mean and needn't be a level. Weight in a distant band can pull a mark far out, and the centre too.", "Densities of states are of both spins, and are converged to about 5%, except beside narrow peaks and in dips. Those at the Fermi level are averaged over about 0.1 eV, so beside a steep edge they take in its tail.", "The rest of the states lies in shells that aren't named, such as most elements' outer s, or in no orbital, as between the atoms. Most metals' empty p shells aren't projected on, so their neighbours' counts and shares take in part of that weight.", "The d shell of Sc is wide enough to take in part of the neighbours' states, so its weight in the filled states and at the Fermi level can be too high.", "These states are calculated without spin–orbit coupling, which would split In 5p."], "structure": {"cell": {"a": 6.218, "b": 4.392, "c": 10.079}, "sites": [["Sc", "4c", 0.1298, 0.25, 0.1024], ["In", "4c", 0.1298, 0.25, 0.4283], ["In", "4c", 0.1343, 0.25, 0.7729]], "relaxed_in": "r²SCAN", "starting_structure": "a calculated one from the Alexandria database"}, "values": {"filled_shells": {"Sc 3d": {"electrons_per_atom": 1.9, "centre_eV": -1.37, "lower_mark_eV": -4.8, "upper_mark_eV": -0.2}, "In 5s": {"electrons_per_atom": 1.1, "centre_eV": -5.47, "lower_mark_eV": -8.5, "upper_mark_eV": -1.8}, "In 5p": {"electrons_per_atom": 2.2, "centre_eV": -2.89, "lower_mark_eV": -7.1, "upper_mark_eV": -0.6}}, "states_at_the_fermi_level_per_eV_per_atom": 0.7, "mean_states_per_eV_per_atom_in_ranges_from_the_fermi_level": {"−1.5 to 0 eV": 0.63, "−0.3 to 0 eV": 0.68, "0 to 0.3 eV": 0.68, "0 to 1.5 eV": 0.57}, "shares_at_the_fermi_level_percent": {"Sc 3d": 60, "In 5p": 33, "In 5s": 4, "the rest": 4}, "states_at_the_fermi_level_per_eV_per_atom_of_its_element": {"Sc 3d": 1.24, "In 5s": 0.043, "In 5p": 0.34}}, "ground_state": {"method": "r²SCAN", "program": "our DFT code", "energy_above_hull_meV_per_atom": 53, "magnetic_order": "none"}, "notes_on_the_results": {"notes": ["Within 1.5 eV of the Fermi level the density of states, per eV and atom and averaged over about 0.1 eV, is highest (0.83) at the upper end of that range. Within 1.5 eV of the Fermi level it is lowest (0.42) at +0.55 eV.", "The remaining notes are on the crystal's structure and ground state.", "The crystal lies 53 meV per atom above another structure of this formula, one from the Materials Project in space group Cmmm."]}, "run_times": {"this_property": ["Our DFT code, r²SCAN single point with density of states (12 atoms, 192 k-points, 1,155-point k-mesh for the density of states): 1.8 min on 16 vCPUs (Intel Xeon)."]}}